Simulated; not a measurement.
{"formula": "MgGa2SiN4", "space_group": "I-42m", "property": "relaxed structure and formation energy", "method": {"name": "r²SCAN", "program": "dft", "known_error": "On compounds other than oxides and halides in our tests, it missed measured formation enthalpies by 0.06 eV per atom and volumes by 1.6% on average. Its competing phases and elements may have used one too. Put on one zero, their energies agreed within 0.13 meV per atom in nine of ten, but about one magnetic run in fifty ended in another state."}, "notes": ["A learned potential took the relaxation's first steps, and DFT finished it. No distortion of lower symmetry was looked for, except any that an order of spins or orbitals brings, so the crystal may be unstable against one.", "The hull is built from a list of measured and predicted phases of these elements, in the same method. Most of those were relaxed by a learned potential and then loosely by DFT, which in a few left the potential's cell as it was.", "Our list of phases has no other structure of this formula, so none was compared.", "The gap in r²SCAN is typically 20 to 30% too narrow, by our tests."], "structure": {"cell": {"a": 4.538, "c": 8.505}, "sites": [["Mg", "2a", 0, 0, 0], ["Ga", "4d", 0, 0.5, 0.25], ["Si", "2b", 0, 0, 0.5], ["N", "8i", 0.2211, 0.2211, 0.3793]], "relaxed_in": "r²SCAN", "before_relaxation": {"source": "a calculated one from the Alexandria database", "space_group": "I-42m", "cell": {"a": 4.581, "c": 8.577}, "sites": [["Mg", "2a", 0, 0, 0], ["Ga", "4d", 0, 0.5, 0.25], ["Si", "2b", 0, 0, 0.5], ["N", "8i", 0.2209, 0.2209, 0.3796]]}}, "values": {"formation_energy_eV_per_atom": -0.982, "energy_above_hull_meV_per_atom": 29, "cohesive_energy_eV_per_atom": 4.88, "band_gap_eV": 3.32, "gap_is_direct": false, "least_direct_gap_eV": 3.54, "density_g_per_cm3": 4.7, "volume_Å3_per_atom": 10.95, "magnetic_order": "none", "dimensions_of_bonding": 3, "is_polar": false, "nearest_neighbours_Å": {"Si–N": 1.75, "Ga–N": 1.95, "Mg–N": 2.06}, "neighbours": {"Mg": "4 N at 2.06 Å [MgN₄ tetrahedron, angles 104 to 120°]", "Ga": "4 N at 1.95 Å [GaN₄ tetrahedron]", "Si": "4 N at 1.75 Å [SiN₄ tetrahedron]", "N": "1 Si at 1.75 Å, 2 Ga at 1.95 Å and 1 Mg at 2.06 Å"}, "shortest_distances_of_other_pairs_Å": {"Mg–Ga": 3.11, "Ga–Si": 3.11, "Mg–Si": 3.21, "Ga–Ga": 3.21}, "lowest_mixture_of_other_formulas": [{"formula": "GaN", "space_group": "P6_3mc", "share_of_atoms": 0.5, "formation_energy_eV_per_atom": -0.653, "structure_is_from": "the Materials Project"}, {"formula": "MgSiN2", "space_group": "Pna2_1", "share_of_atoms": 0.5, "formation_energy_eV_per_atom": -1.369, "structure_is_from": "the Materials Project"}], "energy_above_that_mixture_meV_per_atom": 29}, "notes_on_the_results": {"notes": ["Through its 4 N, Mg shares corners with 8 Ga and 4 Si. Through its 4 N, Ga shares corners with 4 Mg, 4 Ga (Ga–N–Ga 110°) and 4 Si. Through its 4 N, Si shares corners with 4 Mg and 8 Ga.", "The formation energy is relative to hcp Mg, α-Ga, diamond Si and N₂ molecules.", "No moments survive from a start with parallel spins.", "The band gap is indirect, from the zone-boundary point k = (0.5, 0.5, 0) to Γ. The least direct gap lies at Γ. Here k is in the reciprocal axes of the conventional cell."]}, "run_times": {"relaxation_and_ground_state": ["The learned potential PET-MAD, first guess at the structure, which DFT may not use (8 atoms): 11 s on 4 vCPUs (AMD EPYC).", "r²SCAN single point, 2 runs (8 atoms): 8 s (5×5×5 k-mesh, spin-polarised) and 8 s (432 k-points) on 4 vCPUs.", "r²SCAN relaxation (8 atoms, 5×5×5 k-mesh, 5 steps): 6 s on 4 vCPUs (Intel Xeon 6975P-C).", "r²SCAN single point with band energies, 2 runs (8 atoms, 5×5×5 k-mesh): 4 s (bands at 7 k-points) and 8 s (bands at 70 k-points) on 4 vCPUs (AMD EPYC).", "Together these used 3.0 vCPU-minutes."]}}